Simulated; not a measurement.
{"formula": "C6H14Cl2FeNO5", "space_group": "P-1", "property": "refractive index and optical absorption", "method": {"name": "r²SCAN+rVV10 by independent particles, moved to HSE06's gap, without excitons, local fields, phonons or spin–orbit coupling", "program": "dft", "known_error": "We have no test on magnets, and in our tests on 54 other crystals with direct gaps over 1.2 eV, it missed the refractive index measured below the gap by 3% on average."}, "notes": ["In a magnet one shift for all transitions is crude, and those within an ion's own shell, which colour many such crystals, are missing. Local fields would lower the index and the absorption most for light polarised perpendicular to its chains.", "The onsets share the error of HSE06's gap. In our tests on 44 magnetic insulators of 3d metals, HSE06 missed the measured gap, mostly an edge of absorption, by 0.7 eV on average, and was usually too wide.", "The remaining notes are on the crystal's structure and ground state.", "Without a U, the gap in r²SCAN+rVV10 of a compound with moments on an open d shell can be several times too narrow.", "r²SCAN+rVV10 can choose the wrong magnetic order, or give one to a crystal that really has none."], "caution": "Some of these results are doubtful; see the notes after them.", "values": {"refractive_index_at_long_wavelengths": 1.63, "electronic_permittivity": 2.65, "refractive_index_at_589_nm": 1.66, "refractive_index_at_589_nm_by_polarisation": {"at 40° from a": 1.63, "at 40° from b": 1.67, "at 32° from c": 1.69}, "birefringence_at_long_wavelengths": 0.046, "birefringence_at_589_nm": 0.057, "abbe_number": 26, "onset_of_direct_absorption_at_1_per_μm_eV": 3.64, "onset_above_band_gap_eV": 0.01, "onset_of_direct_absorption_at_10_per_μm_eV": 4.26, "direct_absorption_at_589_nm_per_μm": 0, "efficiency_of_an_ideal_solar_cell_0.5_μm_thick_by_direct_absorption_percent": 0.5}, "structure": {"cell": {"a": 7.138, "b": 8.554, "c": 9.795, "alpha": 91.77, "beta": 98, "gamma": 94.03}, "sites": [["N", "2i", 0.0679, 0.2387, 0.3015], ["H", "2i", 0.0123, 0.2764, 0.2039], ["H", "2i", 0.0381, 0.8202, 0.5164], ["H", "2i", 0.0273, 0.3758, 0.9949], ["H", "2i", 0.0829, 0.4668, 0.3917], ["H", "2i", 0.1342, 0.9398, 0.664], ["H", "2i", 0.1107, 0.0177, 0.2151], ["H", "2i", 0.1623, 0.7204, 0.0001], ["H", "2i", 0.2237, 0.5962, 0.6254], ["H", "2i", 0.2473, 0.3386, 0.4752], ["H", "2i", 0.2462, 0.067, 0.3801], ["H", "2i", 0.2837, 0.422, 0.3144], ["H", "2i", 0.3232, 0.7294, 0.7613], ["H", "2i", 0.3102, 0.1591, 0.2308], ["H", "2i", 0.3693, 0.7619, 0.591], ["Fe", "2i", 0.374, 0.2378, 0.8334], ["C", "2i", 0.094, 0.8195, 0.6261], ["C", "2i", 0.1788, 0.3765, 0.3767], ["C", "2i", 0.1927, 0.111, 0.2802], ["C", "2i", 0.2614, 0.7201, 0.6526], ["C", "2i", 0.398, 0.9632, 0.9902], ["C", "2i", 0.4515, 0.4678, 0.0593], ["O", "2i", 0.0694, 0.645, 0.9465], ["O", "2i", 0.2766, 0.0308, 0.9132], ["O", "2i", 0.3591, 0.3378, 0.0373], ["O", "2i", 0.3708, 0.8405, 0.0534], ["O", "2i", 0.4747, 0.5514, 0.1691], ["Cl", "2i", 0.078, 0.2974, 0.7536], ["Cl", "2i", 0.462, 0.1412, 0.6386]], "relaxed_in": "r²SCAN+rVV10", "starting_structure": "a measured one from the Crystallography Open Database"}, "ground_state": {"method": "r²SCAN+rVV10", "program": "dft", "energy_above_hull_meV_per_atom": 121, "magnetic_order": "antiferromagnetic"}, "notes_on_the_results": {"notes": ["Every transition is moved up by 1.66 eV, which makes the least direct gap 3.64 eV, as in HSE06. That is also its band gap, to within 0.02 eV.", "The transition across r²SCAN+rVV10's least direct gap, at Γ, is forbidden or nearly so: its Kane energy 2|p|²/m is under 0.01 eV. No transition at that point up to 3.0 eV higher has a mean Kane energy of 1 eV.", "Some polarisation reaches 1 per μm at 3.64 eV, but from 3.82 to 3.98 eV none does, and only at 4.07 eV do they all. The first polarisation lies at 26° from c and the last at 32° from c, 54° apart. In between, the strongest absorption falls back to 0.00 per μm, at 3.90 eV.", "Up to 11 eV, the mean ε₂, smoothed, has peaks of 1.4 at 4.8 eV, 0.93 at 5.7 eV, 1.3 at 6.9 eV and 1.8 at 10.2 eV.", "A weaker band lies below the main absorption, and the onset at 1 per μm may be either's.", "The remaining notes are on the crystal's structure and ground state.", "Its volume ends 6% smaller than in the measured structure from which it began. The calculation leaves out thermal and zero-point expansion."]}, "run_times": {"this_property": ["HSE06 single point with band energies (58 atoms, 18 k-points, bands at 7 k-points, spin-polarised): 2.4 min on 32 vCPUs (AMD EPYC).", "r²SCAN+rVV10 single point with independent-particle optics, 2 runs (58 atoms, 72 k-points, spin-polarised): 3.9 min (1 k-point for the optics, 86 empty bands) and 53 min (152 empty bands) on 16 vCPUs (AMD EPYC).", "Together these used 16 vCPU-hours."]}}